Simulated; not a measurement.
{"formula": "PtAu3Ga2", "space_group": "Cmc2_1", "property": "Mössbauer parameters", "of": {"nucleus": "197Au"}, "method": {"name": "r²SCAN", "program": "dft", "known_error": "Those of linear gold(I) were 11 to 38% too small, and those of square-planar gold(III) up to 1.9 mm/s off, most of all where the measured one is near zero."}, "notes": ["Spin–orbit coupling is left out, which can move the gradients at and beside Pt and Au. In our tests it moved some heavy elements' by next to nothing, and Bi's in Bi₂Se₃ by over half.", "Where the asymmetry is near 1, the signs and Vzz's axis say little."], "caution": "Some of these results are doubtful; see the notes after them.", "values": {"sites": {"Au1": {"isomer_shift_mm_per_s": null, "quadrupole_splitting_mm_per_s": -1.1, "Vzz_1e21_V_per_m2": -10.1, "asymmetry": 0.4, "Vzz_axis": "at 21° to its shortest bond (to Ga)"}, "Au2": {"isomer_shift_mm_per_s": null, "quadrupole_splitting_mm_per_s": 1.07, "Vzz_1e21_V_per_m2": 9.03, "asymmetry": 0.85, "Vzz_axis": "along a"}, "Au3": {"isomer_shift_mm_per_s": null, "quadrupole_splitting_mm_per_s": 0.18, "Vzz_1e21_V_per_m2": 1.52, "asymmetry": 0.84, "Vzz_axis": "along a"}}}, "structure": {"cell": {"a": 3.492, "b": 17.607, "c": 6.605}, "sites": [["Pt", "4a", 0, 0.172, 0], ["Au", "4a", 0, 0.0857, 0.3762], ["Au", "4a", 0, 0.3266, 0.1347], ["Au", "4a", 0, 0.4626, 0.5613], ["Ga", "4a", 0, 0.0604, 0.7588], ["Ga", "4a", 0, 0.2843, 0.7497]], "relaxed_in": "r²SCAN", "starting_structure": "a calculated one, made by putting other elements into a structure from the Materials Project or the Crystallography Open Database and relaxing it with the learned potential PET-OMat"}, "ground_state": {"method": "r²SCAN", "program": "dft", "energy_above_hull_meV_per_atom": 60, "magnetic_order": "none"}, "notes_on_the_results": {"notes": ["The parameters are for atoms at rest. Velocities are for the γ ray of 77.3 keV. The splitting has the sign of eQVzz, for the ground level's tabulated quadrupole moment Q of +547 mb (Stone, IAEA, INDC(NDS)-0833, 2021). A site's number counts its element's sites in the structure's order.", "At Au1 the isomer shift comes out as +0.76 mm/s.", "At Au2 the isomer shift comes out as +1.15 mm/s.", "At Au3 the isomer shift comes out as +0.62 mm/s.", "At Au3, a coarser mesh of k-points changes the quadrupole splitting by 0.02 mm/s.", "By Löwdin's projections in the DFT code, Au1's d orbitals hold 9.67 electrons, and dxy + dx²−y² − (dxz + dyz)/2 − dz² is +0.04, with z along the axis of Vzz; Au2's d orbitals hold 9.63 electrons, and dxy + dx²−y² − (dxz + dyz)/2 − dz² is −0.02, with z along the axis of Vzz; Au3's d orbitals hold 9.66 electrons, and dxy + dx²−y² − (dxz + dyz)/2 − dz² is +0.03, with z along the axis of Vzz. These counts move charge from anions to cations, so they compare only between sites with like neighbours, and to about 0.03 electron. A positive imbalance makes Vzz more positive, but uneven p orbitals, which aren't counted, often outweigh it.", "The isomer shift is against a source in Pt, from the density at the nucleus by a straight line that is fitted to the measured shifts of 12 sites. It misses those by nearly a fifth of their range, so the shift isn't given as a value."]}, "run_times": {"this_property": ["r²SCAN single point with electric field gradients (12 atoms, 960 k-points): 73 s on 4 vCPUs (Intel Xeon).", "r²SCAN single point with electric field gradients on a coarser k-mesh as a check (12 atoms, 400 k-points): 57 s on 4 vCPUs (Intel Xeon).", "r²SCAN single point (12 atoms, 450 k-points): 29 s on 16 vCPUs (AMD EPYC).", "Together these used 16 vCPU-minutes."]}}